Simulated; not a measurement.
{"formula": "K3Ca2PaSe6", "space_group": "C2/m", "property": "orbital make-up of the electronic states", "method": {"name": "r²SCAN+rVV10, with Löwdin's projections of the states", "program": "our DFT code", "known_error": "In our tests on 61 crystals, our DFT code and VASP agreed within 0.05 eV on a centre and 1 point on a share nine times in ten, but another choice of orbitals often changes a share by 10 to 60% of itself, and typically moves a centre by 0.1 eV, or by 0.3 for an early metal's d and 0.7 for a metal's p."}, "notes": ["Our DFT code projects the states on free atoms' orbitals, made orthogonal by Löwdin's method, and our own script averages over energy, so counts and shares are approximate.", "A shell's centre is the mean energy of the middle 80% of its filled states, over all its element's atoms, and its marks are the means around their 10% and 90% points. Its count includes its share of the bonds, so a formally empty shell has one too.", "Energies are from the valence-band top, and states are counted down to −12 eV, or −17 for K 3p, Pa 6d and Se 4p. A shell may have gaps between its marks, so its centre is a mean and needn't be a level. Weight in a distant band can pull a mark far out, and the centre too.", "In reality the 5f states of Pa are much changed by spin–orbit coupling and by correlation, which are left out, so their figures are only a rough guide.", "The shares of the highest filled and the lowest empty state are means over any states that are degenerate with them. Those within 0.3 eV can differ, since a flatter band nearby can outweigh that state.", "The rest of the states lies in shells that aren't named, such as most elements' outer s, or in no orbital, as between the atoms. Most metals' empty p shells aren't projected on, so their neighbours' counts and shares take in part of that weight.", "The empty d shell of Ca is projected on for the shares, and not for the counts.", "The d shells of Ca and Pa are wide enough to take in part of the neighbours' states, so their weight in the filled states can be too high.", "These states are calculated without spin–orbit coupling, which would split Se 4p.", "The remaining notes are on the crystal's structure and ground state.", "Few compounds of Pa have been made, so a missing competing phase is likelier than usual.", "The gap in r²SCAN+rVV10 is typically 20 to 30% too narrow, by our tests.", "With spin–orbit coupling a gap in r²SCAN+rVV10 is usually too narrow, so it needn't be nearer the real one than the gap without."], "structure": {"cell": {"a": 7.34, "b": 12.706, "c": 7.909, "beta": 108}, "sites": [["K", "2a", 0, 0, 0], ["K", "4g", 0, 0.328, 0], ["Ca", "4h", 0, 0.1661, 0.5], ["Pa", "2d", 0, 0.5, 0.5], ["Se", "4i", 0.2555, 0, 0.7095], ["Se", "8j", 0.2272, 0.3421, 0.7082]], "relaxed_in": "r²SCAN+rVV10", "starting_structure": "a calculated one from the Alexandria database"}, "values": {"filled_shells": {"K 3p": {"electrons_per_atom": 6.0, "centre_eV": -12.71, "lower_mark_eV": -12.8, "upper_mark_eV": -12.5}, "Pa 6d": {"electrons_per_atom": 2.8, "centre_eV": null, "lower_mark_eV": null, "upper_mark_eV": -1.2}, "Pa 5f": {"electrons_per_atom": 1.7, "centre_eV": -0.54, "lower_mark_eV": -1.8, "upper_mark_eV": -0.2}, "Se 4p": {"electrons_per_atom": 5.0, "centre_eV": -1.01, "lower_mark_eV": -2.1, "upper_mark_eV": -0.2}}, "shares_within_0.3_eV_of_the_valence_band_top_percent": {"Se 4p": 87, "Pa 5f": 7, "Ca 3d": 4, "the rest": 2}, "shares_within_0.3_eV_of_the_conduction_band_bottom_percent": {"Pa 5f": 94, "Se 4p": 3, "Ca 3d": 1, "the rest": 1}, "shares_of_the_highest_filled_state_percent": {"Se 4p": 96, "Pa 5f": 1, "the rest": 2}, "shares_of_the_lowest_empty_state_percent": {"Pa 5f": 97, "Ca 3d": 2, "the rest": 1}}, "ground_state": {"method": "r²SCAN+rVV10", "program": "our DFT code", "energy_above_hull_meV_per_atom": 0, "magnetic_order": "none"}, "notes_on_the_results": {"notes": ["Part of Pa 6d lies far down, among the s bands, which pull its lower mark down to −11.1 eV, and can pull its centre too, which comes out at −3.11 eV, so neither is given as a value.", "The highest energy at which K 3p holds most of the states is −12.58 eV, and the next band begins 0.90 eV above that."]}, "run_times": {"this_property": ["Our DFT code, r²SCAN+rVV10 single point with density of states, 2 runs (12 atoms, 4×4×4 k-mesh, 648-point k-mesh for the density of states): 40 to 53 s each on 16 vCPUs (AMD EPYC).", "Of these, the runs added for the analysis of the shells (methods run: r²SCAN+rVV10) used 11 vCPU-minutes.", "Of these, the runs added for the analysis of the band edges (methods run: r²SCAN+rVV10) used 14 vCPU-minutes.", "A calculation may also rest on runs that weren't added for it."]}}